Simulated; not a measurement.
{"film": "amorphous In–Zn oxide (In:Zn = 1:3)", "defect": "one added H", "series": "Added H atoms in amorphous In–Zn oxide (In:Zn = 1:3), from site to site", "method": "Plane-wave PAW DFT in our DFT code, at the one k-point (¼, ¼, ¼) and at the film's own fixed lattice. r²SCAN found the structures, with the middle of a smooth cutoff at 330 eV in the searches and then at 540 eV. HSE06, DD-PBE0 and HISS are single points at those structures, at 510 eV. DD-PBE0 has 1/ε∞ = 0.252 of exact exchange, by the film's calculated ε∞, and HISS is a double range-separated hybrid. An even number of electrons was relaxed without spin, and then tested for a lower magnetic state in r²SCAN, but in the hybrids only at saddles with a narrow gap. \"HSE06, relaxed\" is no single point, but has each structure converged again in HSE06. At each charge DFT relaxed starting structures about the site, and for a full shell that stayed there a learned potential proposed more. The lowest form at the site was taken, which needn't be the lowest in the cell. Where hops were searched, it then settled, step by step, into any lower minimum that it reaches with its electrons kept, either over less than 0.2 eV or, if that minimum is no hop away, by a way no higher than its lowest hop. Values are for the settled form unless they say otherwise. H was searched throughout one sphere, of radius 3.5 Å about an O, so its forms lie at different places. At +1 it's a hydroxyl. At −1 it was searched as H⁻ on metal, and separately as a hydroxyl beside two electrons that metals trap within 4.2 Å of the H, and a level takes the lower of those in each method unless it says otherwise. That second search mostly began by drawing two metals together as the O between them made way. It had no learned potential, hops or settling, so how fast its form arises is unknown, and charge 0 wasn't started from it. A formation energy has the Fermi level at the conduction edge, counts O from ½O₂ and H from ½H₂ at rest, and has Kumagai and Oba's correction for a charge's images. A level (q/q′) is the Fermi level at which those charges tie. Levels are counted from the same method's conduction edge in the perfect cell, with its atoms at rest, so a negative one is in the gap and a positive one in the band. That edge is at Γ, from a 2×2×2 mesh. Electrons that spread over more than a quarter of the atoms are the band's, and give no value. Atoms' shares and charges, lengths and harmonic wavenumbers are r²SCAN's. A free energy adds the ideal gas and three modes for each atom that comes or goes, and no other change in the film's vibrations or edges. To see whether the glass itself had relaxed, each full shell's form was undone, with any missing O put back in the best of up to 25 holes. A form one hop away wasn't, and may include such a gain. It's the end of one of the lowest few hops, and others may end lower. In, Ga and Zn count as bonded to O within 2.65, 2.35 and 2.5 Å, and to H within 2.45, 2.2 and 2.25. A bond to O is broken or made if it passes that by 0.15 Å on both sides. Coordinates are in Å from the O, the vacant site, the H or the middle of two H.", "film's_making": "The film is modelled by 7 cubic, periodic and stoichiometric cells of 153 atoms, with no surface and no hydrogen of their own. A learned potential cooled each from a melt, at 30 K/ps from 1,900 to 700 K, at no pressure. Most compositions were cooled more slowly, but those like this one then tend to crystallise. 3 more of this film's cells were dropped for beginning to crystallise. r²SCAN relaxed the cells to zero pressure, though a cube keeps a shear stress of about 1 GPa, and aged them: it put a vacancy (neutral, and +2) or a proton at each O, or a hydride beside each metal atom, relaxed, undid that and relaxed again, and kept any form that was over 0.04 eV lower with no O–O or metal–metal bond. A wider search can still find lower ones. A sputtered or ALD film isn't made so, and its structure may differ.", "known_errors": "At 34 sites r²SCAN's search was repeated with twice the effort and another seed. Of their 60 forms, 49 kept their energy within 0.05 eV. Seven came out lower, by up to 0.4 eV (about 30% of r²SCAN's gap), and four higher, by up to 0.75. Forms in five compositions were relaxed again in cells eight times as large, in r²SCAN at the lower cutoff and with no new search. Some bare vacancies then gave their electrons to the band, and fell by 0.4 to 1.5 eV (30% of r²SCAN's gap or more), so the small cell can hold forms that a film wouldn't. They were all three neutral ones whose filled level lay within 0.3 eV of the conduction edge, three of 13 from there to 0.7, and seven of nine at +1 within 0.6, but none of 13 deeper forms. With electrons kept at the defect, 39 levels moved by 0.05 eV (root mean square; 4% of that gap), and 81 formation energies by 0.06, but 20 others, in which more than five atoms move over 0.5 Å, by 0.18 (15%). At the same structures, 16 r²SCAN levels differed in VASP by 0.04 eV, and 40 formation energies by 0.07 (root mean squares; 3 and 5% of the gap). From each method's conduction edge, 29 levels lay on average 0.57 eV higher in r²SCAN than in the RPA with G₀W₀'s edge, and 0.40 higher in HSE06 (19 and 14% of G₀W₀'s gap). DD-PBE0's and HISS's differed from the RPA's by 2 and 5% of it (root mean squares), though their gaps are 17% wider. Those tests were made before the hydroxyl was searched at −1. With about twice the starts its energy stayed within 0.05 eV at 17 of 24 sites, fell at six, by up to 0.3 eV (about 25% of r²SCAN's gap), and rose at one, by 0.4. A site then also starts from the whole cell's other minima, which lowered about one in eight, by a median of 0.3 eV and up to 1.2. Others may be missed by as much. In cells eight times as large, 20 forms with two electrons trapped beside one H were relaxed again too. Five of the nine whose filled level lay over r²SCAN's conduction edge or within 0.3 eV of it gave them to the band, but none of 11 deeper ones. With their electrons kept, their levels moved by 0.05 eV (root mean square; 3% of r²SCAN's gap). With the hydroxyl, 13 r²SCAN levels differed in VASP by 0.02 eV (2% of the gap), and 11 lay on average 0.57 eV over the RPA's, HSE06's 0.36 over, DD-PBE0's 0.04 under and HISS's 0.06 over (19, 12, 1 and 2% of G₀W₀'s gap). The correction for images puts its whole charge at the H, which by a model of two point charges lowers its level by about 0.02 eV.", "lab_check": "We found no measured thermodynamic level or formation energy of this defect in an amorphous film, so those and their trends with composition are unchecked. r²SCAN and HSE06 make H a shallow donor in crystalline ZnO, In₂O₃ and β-Ga₂O₃, as H or muonium is observed to be, while DD-PBE0 and HISS put its (+1/−1) level 0.3 eV under β-Ga₂O₃'s conduction edge. In dense amorphous InGaZnO₄ each method makes the lowest H⁺ stabler than the lowest H⁻ up to the conduction edge, in all eight cells, and in HSE06 no neutral atom was stable at any of 58 sites, as measured carriers and muons imply. A hydroxyl beside two trapped electrons, which was searched after that check, is stabler than the cell's lowest H⁺ at the edge in one of them in DD-PBE0 and HISS, and in none in r²SCAN or HSE06. With no bar set, H⁻'s filled level there (at the 50 or so sites where it stood out from the valence band) was on average 27% shallower in HSE06 than a measured state that grows with H but may be OH's, and 3 to 6% deeper in HISS and DD-PBE0. Five of hydrogen's harmonic wavenumbers in crystalline ZnO and In₂O₃ were 5.3% from measured ones in r²SCAN (root mean square, with the stretches' anharmonicity taken out), which just misses our bar of 5%. HSE06's gap of amorphous InGaZnO₄ is 21% under measured ones, and DD-PBE0's and HISS's are 8 to 9% over.", "cell": {"atoms": "In18 Zn54 O81", "side_Å": 12.35, "film's_density_g/cm³": 6.03}, "site": "cell 1, site 129, an O that was chosen at random, apart from its cell's others", "cell's_gap_eV": {"r²SCAN": 0.95, "HSE06": 2.07, "DD-PBE0": 2.78, "HISS": 2.97, "HSE06, relaxed": 2.12}, "calculated_static_permittivity_in_the_correction": 13.3, "charges": [{"charge": "+1", "starting_structures": "58, of which 15 went to another place or bonding", "hydrogen_is": "a hydroxyl", "hydrogen": [{"nearest_O_Å": 1.015, "next_O_Å": 1.55, "between_those_O_Å": 2.52, "nearest_O's_metals": "Zn at 1.94 Å (4 O), Zn at 1.97 Å (4 O), Zn at 2.09 Å (4 O)", "Bader_charge_e": 0.62}], "from_the_chosen_site_Å": 1.88, "film's_change": {"furthest_move": "In by 0.62 Å", "move_over_0.5_Å": "1 In", "bonds_broken": "2 In–O", "bonds_made": "1 In–O"}, "atoms_within_3.5_Å_xyz": "H 0.00 0.00 0.00; O -0.66 -0.71 -0.28; O 0.74 1.36 -0.05; Zn -2.10 0.71 -0.80; Zn -0.33 1.83 1.60; Zn -1.51 -1.55 1.25; Zn 0.05 -1.75 -1.80; In 0.75 1.23 -2.19; O 0.25 -1.64 2.22; O -2.17 1.39 1.04; In 1.86 -2.07 0.82; O 1.90 -2.13 -1.32; O -1.22 2.11 -2.10; O -0.12 -0.44 -3.21; In 2.79 1.62 0.34; O 2.98 -0.38 1.38; O 0.65 1.07 3.13; O 2.88 0.80 -1.78", "H's_wavenumbers_cm⁻¹": [2713, 1219, 1076], "formation_energy_eV": {"r²SCAN": -0.95, "HSE06": -0.8, "DD-PBE0": -0.49, "HISS": -0.47, "HSE06, relaxed": -0.77}, "of_which_the_images'_correction_in_r²SCAN_eV": 0.1, "to_add_for_a_free_energy_eV": {"for its H, against 0.05 bar of H₂": {"100 °C": 0.43, "250 °C": 0.56}}}, {"charge": "0", "searched_without": "any start from the hydroxyl beside trapped electrons, which with one electron may be a form too, and the lowest", "starting_structures": "2, of which 1 trapped their charge elsewhere in the film and 1 gave electrons to the conduction band", "no_form": "r²SCAN found none here, and the hybrids weren't tried."}, {"charge": "−1", "searched_as": "H⁻ on metal", "starting_structures": "45, of which 12 went to another place or bonding and 9 gave electrons to the conduction band", "hydrogen_is": "H on metal", "hydrogen": [{"nearest_O_Å": 2.612, "its_metals": "Zn at 1.61 Å (3 O), Zn at 1.86 Å (4 O)", "Bader_charge_e": -0.43}], "from_the_chosen_site_Å": 3.45, "film's_change": {"furthest_move": "O by 1.70 Å", "move_over_0.5_Å": "1 O and 2 Zn", "bonds_broken": "3 Zn–O", "bonds_made": "1 In–O and 3 Zn–O"}, "atoms_within_3.5_Å_xyz": "H 0.00 0.00 0.00; Zn 0.82 -0.76 -1.16; Zn -1.49 1.11 -0.08; O 1.24 -0.78 2.16; O -2.41 -0.61 -0.90; O -0.13 2.58 -0.70; O -1.72 1.22 1.91; In -0.73 -0.48 2.79; O 1.54 0.72 -2.42; Zn 2.53 0.43 1.49; Zn 1.14 -2.57 1.12; O -0.18 -1.87 -2.44; O 2.17 -2.13 -0.52; In 1.94 2.26 -0.96; Zn -1.62 -0.60 -2.70; O -0.68 -2.64 1.87; In -2.36 -2.35 0.50; O 3.37 0.44 -0.34", "H's_wavenumbers_cm⁻¹": [1571, 816, 581], "highest_filled_Kohn–Sham_level_with_over_8%_on_H,_where_near_or_over_the_valence_edge_eV": {"HSE06": -1.93, "DD-PBE0": -2.63, "HSE06, relaxed": -1.97}, "formation_energy_eV": {"r²SCAN": 1.77, "HSE06": 1.69, "DD-PBE0": 1.37, "HISS": 1.29, "HSE06, relaxed": 1.67}, "of_which_the_images'_correction_in_r²SCAN_eV": 0.1, "to_add_for_a_free_energy_eV": {"for its H, against 0.05 bar of H₂": {"100 °C": 0.3}}}, {"charge": "−1", "searched_as": "a hydroxyl beside two trapped electrons", "starting_structures": "94, of which 75 gave electrons to the conduction band, 4 went to another place or bonding and 4 trapped their charge elsewhere in the film", "hydrogen_is": "a hydroxyl", "hydrogen": [{"nearest_O_Å": 0.983, "next_O_Å": 1.85, "between_those_O_Å": 2.82, "nearest_O's_metals": "Zn at 1.93 Å (4 O), Zn at 2.06 Å (3 O), In at 2.34 Å (6 O)", "Bader_charge_e": 0.58}], "trapped_electrons": {"of_the_highest_filled_level": "Zn with 3 O has 15% (and gains 0.41 e), Zn with 3 O has 14% (and gains 0.44 e), Zn with 3 O has 10% (and gains 0.27 e)", "closest_of_those_metals": "Zn–Zn at 2.44 Å, against 2.83 in the perfect film"}, "from_the_chosen_site_Å": 2.72, "film's_change": {"furthest_move": "O by 3.01 Å", "move_over_0.5_Å": "7 O, 4 Zn and 3 In", "bonds_broken": "5 In–O and 7 Zn–O", "bonds_made": "4 In–O and 10 Zn–O"}, "atoms_within_3.5_Å_xyz": "H 0.00 0.00 0.00; O -0.83 0.13 -0.51; O 1.70 -0.33 0.65; Zn 1.77 0.96 -0.85; Zn 0.65 0.33 2.27; Zn -0.49 -0.33 -2.36; O -1.27 0.31 2.20; In -2.14 -1.11 0.97; Zn -1.78 1.96 -0.62; O -0.41 -2.51 1.21; O 1.21 0.56 -2.72; O 1.67 2.60 0.44; In -0.48 -3.12 -0.87; In 1.61 -2.39 1.63; O 0.34 -2.14 -2.52; O -2.43 -2.30 -0.78", "H's_wavenumbers_cm⁻¹": [3333, 1076, 832], "trapped_electrons'_Kohn–Sham_level_eV": {"r²SCAN": -0.2, "HSE06": -0.84, "DD-PBE0": -1.51, "HISS": -1.39, "HSE06, relaxed": -0.88}, "formation_energy_eV": {"r²SCAN": 1.88, "HSE06": 1.87, "DD-PBE0": 1.56, "HISS": 1.71, "HSE06, relaxed": 1.85}, "of_which_the_images'_correction_in_r²SCAN_eV": 0.09, "relaxed_at_+1,_in_r²SCAN_at_the_lower_cutoff": {"over_the_form_given_at_+1_eV": 2.63, "film's_furthest_atom_from_its_first_place_Å": 2.99}}], "level_(+1/−1)_from_the_conduction_edge_eV": {"r²SCAN": 1.36, "HSE06": 1.24, "DD-PBE0": 0.93, "HISS": 0.88, "HSE06, relaxed": 1.22}, "that_level_with_each_form_at_−1_eV": {"searched as H⁻ on metal": {"r²SCAN": 1.36, "HSE06": 1.24, "DD-PBE0": 0.93, "HISS": 0.88, "HSE06, relaxed": 1.22}, "searched as a hydroxyl beside two trapped electrons": {"r²SCAN": 1.42, "HSE06": 1.34, "DD-PBE0": 1.03, "HISS": 1.09, "HSE06, relaxed": 1.31}}, "stable_charge_at_the_conduction_edge,_before_any_hop": {"r²SCAN": "+1", "HSE06": "+1", "DD-PBE0": "+1", "HISS": "+1", "HSE06, relaxed": "+1"}, "those_methods_agree_on_it": true, "repeats": [{"method": "Exact exchange with RPA correlation in our DFT code, on r²SCAN's orbitals, with a screening cutoff of 200 eV and at the same k-point and structures. The program warns of so coarse a mesh, but in one InGaZnO₄ cell a 2×2×2 one moved a level and two barriers by under 0.01 eV (about 1% of a barrier). The gap and the edge are G₀W₀'s, on r²SCAN, with a 2×2×2 mesh and a screening cutoff of 100 eV, and the images' correction is r²SCAN's.", "cell's_gap_eV": 2.38, "level_(+1/−1)_with_the_first_form_at_−1,_from_the_conduction_edge_eV": 0.89}], "notes": ["In the second form at −1, in r²SCAN, the highest filled level lies over the conduction edge or within 0.3 eV of it, so in a larger cell the band may take its electrons.", "In the second form at −1, a start whose charge was trapped further off, and so doesn't count as this defect's, lay 0.3 eV lower in the search.", "In the second form at −1, the film doesn't go back once the defect is undone, but in r²SCAN stays 2.31 eV over where it began."], "note_on_the_runs": "A run of rough relaxations has up to four, with the time of all and the steps of the longest.", "run_times": ["rough r²SCAN relaxations of a search, in our DFT code, 33 runs (153 to 154 atoms): 41 to 442 s each on 8 vCPUs (AMD EPYC).", "relaxations with a learned potential, and not DFT, 2 runs (154 atoms): 6 to 7 s each on one shared H100.", "r²SCAN relaxation and single point, in our DFT code, 5 runs (153 to 154 atoms): 173 to 493 s each on 8 vCPUs (AMD EPYC, Intel Xeon).", "single points in HSE06, DD-PBE0, HISS, with the search for lower states, in our DFT code, 3 runs (153 to 154 atoms): 33 to 46 s each on one H200.", "HSE06 relaxation and single point, in our DFT code, 3 runs (153 to 154 atoms): 18 s each on one H200.", "r²SCAN force constants by finite differences, in our DFT code, 3 runs (154 atoms): 205 to 405 s each on 8 vCPUs (AMD EPYC).", "the molecule H₂ in each method, in our DFT code (2 atoms): 55 s on one H200.", "rough r²SCAN relaxations of a search, in our DFT code, 26 runs (153 to 154 atoms): 92 to 3,005 s each on 4 vCPUs (AMD EPYC, Intel Xeon).", "single points in HSE06, DD-PBE0, HISS, with the search for lower states, in our DFT code (154 atoms): 788 s on 16 vCPUs (Intel Xeon).", "HSE06 relaxation and single point, in our DFT code (154 atoms): 421 s on 16 vCPUs (AMD EPYC).", "single point with r²SCAN, then GW, in our DFT code (153 atoms): 33 s on one H200.", "single point with r²SCAN, then the RPA, in our DFT code, 2 runs (154 atoms): 66 to 67 s each on one H200.", "r²SCAN relaxation and single point, in our DFT code (153 atoms): 15 s on one H200.", "single points in r²SCAN, HSE06, DD-PBE0, HISS, with the search for lower states, in our DFT code (153 atoms): 107 s on one H200.", "single points in HSE06, with the search for lower states, in our DFT code (153 atoms): 33 s on one H200."]}